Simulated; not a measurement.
{"material": "amorphous Ti₀.₆Ga₀.₄O₁.₃₁N₀.₃₃ on GaN", "family": "amorphous insulators on GaN and silicon carbide", "design": {"channel": "GaN", "host": "Ti", "guest": "Ga", "share": 0.4, "nitrogen": 0.2}, "what": "band alignment of amorphous Ti₀.₆Ga₀.₄O₁.₃₁N₀.₃₃ on GaN(0001)", "method": "The line-up is the mean of 10 stacks in r²SCAN, and the insulator's edges are the median of 6 vibrating cells in dielectric-dependent PBE0. All were quenched with the learned potential PET-MAD. The channel's edges are HSE06's, with spin–orbit coupling. The code is our DFT code, but for the channel's lattice and spin–orbit shift and the permittivity, which are VASP's. The interfaces are abrupt, with no interlayer. A stack has a gap if r²SCAN gives it over 0.3 eV at its one k-point. The others are averaged in, and the barriers are unsound if they are the majority. The optical permittivity is from r²SCAN in VASP.", "check_against_measurements": {"summary": "Barriers for holes were compared with 18 photoemission values from three groups, mostly of simple oxides on GaN. A change of insulator within one group's values was 0.63 eV off, against 1.03 eV for predicting no change, but among the metal oxides alone it was hardly better than predicting no change. Barriers for electrons failed the same check (1.6 eV off, no better than no change), and oxynitrides, the interface's own dipole and the other properties are unchecked.", "properties": {"barrier for holes": {"bar": "missed, with an error in a change of 0.63 eV, where 0.5 was allowed and predicting no change gives 1.03", "least_change_taken_as_resolved": "0.65 eV"}}, "failed": {"barrier for electrons": "an error in a change of 1.63 eV, against a bar of 0.50 and 1.60 for predicting no change"}}, "known_limit": "Against 12 measured cases on GaN and SiC, ten of this method's conduction edges were within about 0.8 eV, as often high as low. MgO's was about 3 eV too low, and that of an oxide of Al and Ti 1.5 eV too high. So a change in the barrier for electrons between insulators was no better than predicting none.", "caveats": ["By our own rule, a cell is partly crystallised if its cations' strongest Bragg peak is over half a perfect crystal's. Glassy ones have 0.15 to 0.4 of it, and some lie between.", "The hybrid's gaps of these glasses can miss those of real films by about 2 eV either way. Silica's is 9.9 eV against a measured 8.9 (Afanas'ev and Stesmans, 2000), and MgO's barriers on GaN are 2.3 eV for holes and 0.1 for electrons, against a measured 1.2 and 2.8 (Supardan and colleagues, 2019)."], "against_photoemission": "This very pair wasn't compared. In the check's TiO₂ on GaN, the insulator's conduction edge over the channel's valence edge is 0.53 eV above one group's measured value, and the barrier for holes is 0.34 eV above one group's measured value. Nitrogen moves the valence edge, and this design may miss by another amount.", "percent_of_stacks_with_a_gap": 100.0, "channel_gap_ev": 3.154, "values": {"electron_barrier_ev": 0.744, "hole_barrier_ev": 0.147, "insulator_gap_ev": 4.045, "density_g_cm3": 4.104, "optical_permittivity": 4.85}, "standard_errors_of_sampling": {"electron_barrier_ev": 0.105, "hole_barrier_ev": 0.095, "insulator_gap_ev": 0.082, "density_g_cm3": 0.054, "optical_permittivity": 0.098}, "partly_crystallised_but_counted_with_the_rest": {"stacks": "0 of 10", "cells_of_the_glass": "0 of 6"}, "definitions": "The barrier for holes is the channel's valence edge less the insulator's, and that for electrons is the insulator's conduction edge less the channel's. By our own rule, the glass's valence edge passes over one filled level for every 20 anions, which in oxides usually puts it 0.2 to 0.7 eV under the highest, and with nitrogen can put it further. Its conduction edge passes over up to as many empty levels that are spread over fewer than ten atoms.", "run_times": ["r²SCAN and HSE06 on the channel's crystal in our DFT code (4 atoms): 11 s on 16 vCPUs (Intel Xeon).", "melt, quench and vibrations of the glass with PET-MAD, 6 runs (113 atoms): 3,117 to 3,287 s each on 4 vCPUs (AMD EPYC).", "r²SCAN relaxation of the glass in our DFT code, 6 runs (113 atoms): 217 to 838 s each on 16 vCPUs (AMD EPYC, Intel Xeon).", "levels of the glass in our DFT code, once with HSE06 and twice with dielectric-dependent PBE0, 6 runs (113 atoms): 338 to 875 s each on 16 vCPUs (AMD EPYC, Intel Xeon).", "melt and quench of the insulator on the channel with PET-MAD, 10 runs (295 atoms): 1,272 to 5,015 s each on 16 vCPUs (AMD EPYC).", "r²SCAN relaxation of the stack in our DFT code, 10 runs (385 atoms): 365 to 771 s each on 16 vCPUs (AMD EPYC, Intel Xeon)."]}